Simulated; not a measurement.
{"material": "amorphous SiO₂/largely crystalline HfO₂ with an oxide layer of 75% Lu and 25% Ge", "family": "dipole layers between amorphous silica and largely crystalline hafnia", "design": {"dopant": "Ge", "codopant": "Lu", "share": 75}, "added_cations_1e14_per_cm2": {"Ge": 1.81, "Lu": 5.44}, "method": "Learned potentials made this structure. NEP89 quenched the two films, and PET-MAD relaxed them, and then, with every mass set to 25 u, melted the middle of the stack at 5000 K, held it at 3200 K for 4.5 ps, cooled it to 1400 K in 9 ps and then to 100 K, and relaxed it. r²SCAN at 500 eV (PAW, Γ point, dipole correction) then relaxed it for up to 12 steps, towards 0.12 eV/Å. Atoms tagged 0 stayed where the potentials put them, and those tagged 2 moved as one body. The undoped stacks' and crystalline oxides' values were calculated beforehand in the DFT code, with the same PAW files. A threshold shift is the vacuum step of a blank, which is the same stack with a layer of HfO₂, less this stack's.", "check_against_measurements": "This method missed its check: for six elements, differences between mean shifts were 0.32 V off, where 0.25 was allowed and predicting no change gives 0.44. That supports a large change's direction, and not its size. The other quantities are unchecked. No measured shift was compared for Ge. No measured shift was compared for Lu.", "limits": "There is no silicon channel, gate metal or fixed charge, and the layer was put at the interface by hand. The potentials have no explicit long-range electrostatics. PET-MAD's energies favour large dipoles more than r²SCAN's do, so it probably exaggerates differences between layers. The slab's free faces can set its gap. The melt's height is fixed by an assumed volume for each oxide, which the added thickness mostly repeats.", "note": "This is one small glass. Its step scatters from glass to glass by 0.6 to 1.2 V, depending on the layer, so only the mean of many is a prediction. A state's shares are as the DFT code divides it among the atoms, and another division would give other shares.", "zero_of_the_shifts": "The blank only adds HfO₂ to HfO₂, which should shift nothing, yet its vacuum step lies 0.26 ± 0.05 V from that of the stack with no layer, for an unknown cause. So the zero of these shifts is unsure by about that much, and those from the blank were mostly more negative than the measured ones. This layer's mean shift is negative from the blank and positive from the stack with no layer, so the calculation doesn't show which way it moves a threshold.", "threshold_shift_of_all_cells_V": {"mean": -0.256, "standard_error": 0.082, "cells": 127, "mean_from_the_stack_with_no_layer": 0.015}, "r2SCAN": {"vacuum_step_hafnia_less_silica_eV": -0.695, "slab_gap_eV": 3.894, "highest_filled_state_shares": {"O": 0.92, "Si": 0.0, "Hf": 0.04, "Ge": 0.0, "Lu": 0.04}, "lowest_empty_state_shares": {"O": 0.58, "Si": 0.33, "Hf": 0.03, "Ge": 0.01, "Lu": 0.05}, "threshold_shift_V": -0.875, "largest_force_left_eV_per_angstrom": 0.097, "dopants": {"Ge": {"effective_coordination_number": 4.41, "oxygen_bond_angstrom": 1.797, "share_of_its_oxygens_on_Si": 0.22, "share_of_its_oxygens_on_Hf": 0.67}, "Lu": {"effective_coordination_number": 5.75, "oxygen_bond_angstrom": 2.238, "share_of_its_oxygens_on_Si": 0.73, "share_of_its_oxygens_on_Hf": 0.32}}, "Si_O_Si_bridges": 38, "oxygens_on_one_Si": 20, "O_O_bonds": 0}, "structure_from_the_learned_potentials": {"cell_angstrom": [10.5, 10.5, 29.0], "elements": "O Si Si O O Si Si O O Si O O O O O O Si Si O O O O O Si O O O O O Si O O Si Si Si O O O O O Si O Si O O Si O Si O O O O O O Si Si Si O Si O Si O O O O O Si Si Si O O O O O O O Hf O O Hf Hf O Hf O Hf O O Hf O O O Hf O O Hf O Hf O O Hf O O O O Hf O O O Hf Hf O O O Hf O Hf O Hf O O O Hf O Hf O Hf O O O Hf O O Hf O O Hf O Hf O O O Hf O O O Ge Lu O O O O Lu O Ge O O Lu Lu O Lu O O O Lu O", "tags": "011101101001001000001100111100000101100011010011010001100011010011011000122121121211212112122221111211222212211222212111211221121211122122112122111111111111111111111", "positions_angstrom": [[3.617, 1.126, 7.338], [8.983, 9.066, 13.457], [6.814, 1.758, 11.051], [7.865, 0.917, 10.111], [2.63, 7.328, 5.511], [7.157, 6.847, 11.964], [1.404, 1.33, 10.739], [6.095, 4.151, 5.748], [8.86, 3.927, 14.15], [1.507, 3.139, 6.134], [9.418, 0.23, 5.965], [1.655, 8.128, 9.825], [2.141, 4.634, 5.895], [0.182, 6.115, 5.957], [6.201, 2.94, 10.105], [10.441, 2.784, 5.802], [6.279, 2.517, 5.938], [1.749, 6.162, 6.287], [7.219, 9.412, 6.816], [8.988, 1.961, 7.888], [1.727, 10.318, 11.289], [6.867, 5.713, 13.025], [2.459, 2.173, 5.237], [8.832, 9.543, 6.918], [3.114, 0.835, 13.258], [3.945, 8.916, 10.541], [8.019, 8.154, 12.458], [2.104, 8.114, 12.442], [9.32, 8.074, 6.521], [2.61, 7.685, 8.607], [4.846, 8.746, 6.278], [6.202, 2.205, 7.537], [6.778, 5.261, 6.738], [9.956, 4.345, 15.324], [9.443, 6.507, 6.893], [10.495, 1.257, 9.932], [5.517, 0.953, 11.615], [1.699, 2.822, 7.729], [9.465, 6.393, 8.524], [7.808, 2.2, 5.486], [2.394, 8.855, 11.063], [5.754, 7.208, 11.185], [3.26, 8.761, 6.054], [0.157, 6.034, 11.144], [5.09, 1.649, 5.222], [9.194, 1.832, 6.263], [2.685, 1.694, 9.815], [5.346, 8.049, 16.765], [9.324, 9.931, 8.416], [8.034, 6.296, 10.648], [3.969, 6.852, 8.92], [2.619, 8.9, 7.532], [6.53, 4.688, 8.238], [8.181, 9.617, 14.707], [4.709, 1.14, 13.069], [3.077, 2.262, 8.365], [6.088, 8.315, 7.184], [6.265, 6.781, 6.694], [9.515, 6.268, 10.122], [1.163, 2.359, 11.948], [3.602, 1.123, 5.707], [5.452, 0.186, 14.09], [8.343, 5.433, 6.394], [1.749, 6.509, 7.895], [6.208, 9.404, 16.835], [7.679, 2.395, 12.289], [5.746, 3.326, 8.615], [9.152, 0.9, 9.12], [4.963, 7.784, 9.927], [5.972, 8.356, 8.817], [3.092, 10.142, 5.204], [4.138, 3.494, 8.465], [4.809, 2.759, 13.425], [0.27, 7.886, 21.772], [0.319, 9.637, 23.727], [8.947, 7.936, 17.342], [1.685, 9.636, 22.252], [2.835, 2.66, 16.032], [9.489, 2.672, 19.093], [6.934, 2.629, 22.271], [0.125, 1.034, 19.705], [5.522, 0.884, 21.782], [8.158, 2.784, 17.345], [6.733, 6.222, 20.097], [9.526, 4.38, 23.363], [1.531, 9.964, 20.03], [8.378, 9.633, 23.792], [2.599, 2.732, 17.899], [1.486, 2.621, 20.085], [8.045, 4.379, 21.984], [1.172, 1.025, 17.806], [6.934, 6.13, 22.27], [3.12, 9.634, 23.787], [8.38, 6.133, 23.792], [1.685, 2.635, 22.25], [6.724, 9.516, 19.792], [5.342, 7.812, 19.695], [1.386, 4.441, 18.034], [10.097, 2.881, 16.304], [6.937, 9.631, 22.266], [0.725, 9.792, 15.937], [4.182, 9.535, 19.926], [5.564, 2.629, 23.743], [5.518, 4.378, 21.784], [1.684, 6.136, 22.252], [2.8, 7.886, 21.968], [1.521, 5.906, 20.147], [8.048, 7.881, 21.979], [9.524, 7.882, 23.362], [5.559, 4.461, 19.684], [4.173, 6.217, 19.673], [5.52, 7.875, 21.784], [8.378, 2.629, 23.796], [9.526, 0.882, 23.361], [5.564, 6.127, 23.743], [2.719, 9.727, 18.54], [0.268, 4.384, 21.771], [5.504, 0.788, 19.573], [6.25, 7.12, 17.781], [6.915, 1.068, 18.102], [0.321, 2.635, 23.728], [8.032, 6.025, 18.004], [6.228, 2.587, 20.193], [4.267, 4.383, 23.365], [5.563, 9.631, 23.733], [0.27, 7.834, 16.236], [0.071, 5.92, 15.483], [2.802, 0.883, 21.966], [7.103, 2.554, 15.652], [4.267, 7.882, 23.365], [3.991, 3.817, 18.735], [6.948, 4.255, 18.228], [0.212, 4.379, 19.698], [2.798, 4.388, 21.968], [0.32, 6.133, 23.729], [8.061, 9.725, 18.126], [0.273, 0.889, 21.77], [4.268, 0.882, 23.363], [3.039, 5.438, 13.844], [3.811, 0.998, 18.398], [8.051, 0.882, 21.976], [2.575, 6.106, 18.424], [3.121, 2.634, 23.779], [3.121, 6.136, 23.784], [0.693, 4.042, 14.098], [0.183, 1.033, 16.227], [1.024, 6.29, 13.357], [4.921, 7.493, 15.313], [0.705, 1.364, 14.553], [10.219, 8.081, 14.014], [8.728, 4.765, 16.582], [2.584, 2.969, 14.014], [9.844, 10.322, 12.821], [3.415, 6.515, 15.164], [2.066, 7.67, 15.021], [9.01, 0.692, 16.862], [6.822, 0.43, 15.487], [9.859, 2.267, 13.077], [4.071, 8.238, 17.798], [6.769, 3.751, 13.773], [9.326, 10.102, 19.473], [1.53, 7.81, 17.849], [9.337, 5.708, 19.331], [1.4, 9.865, 13.717], [3.436, 5.681, 16.667]]}, "structure_after_r2SCAN": {"cell_angstrom": [10.5, 10.5, 29.0], "elements": "O Si Si O O Si Si O O Si O O O O O O Si Si O O O O O Si O O O O O Si O O Si Si Si O O O O O Si O Si O O Si O Si O O O O O O Si Si Si O Si O Si O O O O O Si Si Si O O O O O O O Hf O O Hf Hf O Hf O Hf O O Hf O O O Hf O O Hf O Hf O O Hf O O O O Hf O O O Hf Hf O O O Hf O Hf O Hf O O O Hf O Hf O Hf O O O Hf O O Hf O O Hf O Hf O O O Hf O O O Ge Lu O O O O Lu O Ge O O Lu Lu O Lu O O O Lu O", "tags": "011101101001001000001100111100000101100011010011010001100011010011011000122121121211212112122221111211222212211222212111211221121211122122112122111111111111111111111", "positions_angstrom": [[3.617, 1.126, 7.338], [8.984, 9.044, 13.351], [6.793, 1.717, 11.02], [7.849, 0.894, 10.078], [2.63, 7.328, 5.511], [7.133, 6.826, 11.933], [1.401, 1.317, 10.709], [6.095, 4.151, 5.748], [8.852, 3.887, 14.044], [1.507, 3.139, 6.134], [9.418, 0.23, 5.965], [1.636, 8.119, 9.803], [2.141, 4.634, 5.895], [0.182, 6.115, 5.957], [6.191, 2.925, 10.101], [10.441, 2.784, 5.802], [6.279, 2.517, 5.938], [1.749, 6.162, 6.287], [7.219, 9.412, 6.816], [8.988, 1.961, 7.888], [1.69, 10.298, 11.225], [6.856, 5.717, 13.018], [2.459, 2.173, 5.237], [8.832, 9.543, 6.918], [3.097, 0.797, 13.144], [3.935, 8.929, 10.5], [8.016, 8.138, 12.356], [2.118, 8.096, 12.388], [9.32, 8.074, 6.521], [2.61, 7.685, 8.607], [4.846, 8.746, 6.278], [6.202, 2.205, 7.537], [6.778, 5.261, 6.738], [9.956, 4.306, 15.218], [9.443, 6.507, 6.893], [10.479, 1.286, 9.922], [5.514, 0.87, 11.546], [1.699, 2.822, 7.729], [9.465, 6.393, 8.524], [7.808, 2.2, 5.486], [2.387, 8.853, 11.023], [5.727, 7.184, 11.168], [3.26, 8.761, 6.054], [0.128, 6.004, 11.132], [5.09, 1.649, 5.222], [9.194, 1.832, 6.263], [2.692, 1.676, 9.802], [5.383, 7.961, 16.604], [9.324, 9.931, 8.416], [8.008, 6.225, 10.635], [3.969, 6.852, 8.92], [2.619, 8.9, 7.532], [6.53, 4.688, 8.238], [8.169, 9.615, 14.582], [4.694, 1.073, 12.988], [3.077, 2.262, 8.365], [6.088, 8.315, 7.184], [6.265, 6.781, 6.694], [9.487, 6.237, 10.114], [1.174, 2.36, 11.904], [3.602, 1.123, 5.707], [5.394, 0.11, 14.033], [8.343, 5.433, 6.394], [1.749, 6.509, 7.895], [6.276, 9.293, 16.693], [7.647, 2.342, 12.263], [5.746, 3.326, 8.615], [9.145, 0.894, 9.113], [4.954, 7.786, 9.916], [5.972, 8.356, 8.817], [3.092, 10.142, 5.204], [4.138, 3.494, 8.465], [4.812, 2.693, 13.325], [0.296, 7.797, 21.61], [0.345, 9.549, 23.564], [8.965, 7.862, 17.231], [1.71, 9.547, 22.09], [2.87, 2.566, 15.883], [9.502, 2.586, 18.969], [6.959, 2.54, 22.108], [0.154, 0.951, 19.556], [5.548, 0.795, 21.62], [8.184, 2.732, 17.24], [6.769, 6.142, 19.927], [9.551, 4.291, 23.2], [1.56, 9.886, 19.874], [8.403, 9.544, 23.63], [2.634, 2.65, 17.75], [1.525, 2.535, 19.926], [8.071, 4.29, 21.821], [1.19, 0.98, 17.665], [6.959, 6.041, 22.108], [3.146, 9.545, 23.624], [8.405, 6.044, 23.63], [1.71, 2.546, 22.087], [6.752, 9.441, 19.641], [5.374, 7.737, 19.529], [1.402, 4.343, 17.86], [10.096, 2.832, 16.184], [6.962, 9.542, 22.104], [0.721, 9.736, 15.848], [4.197, 9.443, 19.778], [5.589, 2.54, 23.58], [5.544, 4.29, 21.622], [1.709, 6.047, 22.09], [2.825, 7.797, 21.806], [1.56, 5.798, 19.985], [8.074, 7.792, 21.816], [9.549, 7.793, 23.2], [5.573, 4.39, 19.526], [4.202, 6.158, 19.535], [5.545, 7.786, 21.621], [8.404, 2.54, 23.633], [9.551, 0.794, 23.199], [5.59, 6.039, 23.58], [2.757, 9.642, 18.399], [0.294, 4.296, 21.608], [5.524, 0.704, 19.419], [6.246, 6.993, 17.61], [6.915, 0.988, 17.939], [0.346, 2.546, 23.565], [8.051, 5.963, 17.894], [6.222, 2.506, 20.025], [4.292, 4.294, 23.202], [5.589, 9.543, 23.571], [0.291, 7.775, 16.156], [0.063, 5.884, 15.379], [2.828, 0.795, 21.804], [7.091, 2.516, 15.556], [4.293, 7.793, 23.202], [3.993, 3.816, 18.544], [6.974, 4.183, 18.104], [0.242, 4.289, 19.537], [2.824, 4.299, 21.806], [0.345, 6.044, 23.566], [8.098, 9.657, 17.986], [0.299, 0.8, 21.608], [4.294, 0.793, 23.2], [3.033, 5.402, 13.692], [3.831, 0.926, 18.262], [8.076, 0.793, 21.813], [2.622, 5.978, 18.276], [3.147, 2.546, 23.616], [3.147, 6.047, 23.621], [0.684, 4.013, 14.002], [0.184, 0.988, 16.114], [1.008, 6.253, 13.267], [4.949, 7.442, 15.14], [0.711, 1.314, 14.448], [10.212, 8.057, 13.908], [8.73, 4.71, 16.464], [2.573, 2.932, 13.874], [9.836, 10.296, 12.708], [3.434, 6.486, 15.003], [2.071, 7.633, 14.919], [9.02, 0.642, 16.738], [6.798, 0.4, 15.404], [9.838, 2.215, 13.002], [4.112, 8.189, 17.622], [6.746, 3.733, 13.748], [9.356, 10.021, 19.338], [1.57, 7.704, 17.728], [9.376, 5.623, 19.195], [1.391, 9.81, 13.663], [3.473, 5.627, 16.489]]}, "run_times": ["melt and quench of 2 cells with the learned potential PET-MAD, 64 runs (165 atoms): 2,014 to 6,081 s each on 4 vCPUs (AMD EPYC, Intel Xeon).", "r²SCAN relaxation, 128 runs (165 atoms): 111 to 1,196 s each on 16 vCPUs (AMD EPYC, Intel Xeon).", "HSE06 single point, 4 runs (165 atoms): 721 to 975 s each on 16 vCPUs (AMD EPYC, Intel Xeon)."]}